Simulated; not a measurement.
{"formula": "GeBrF", "space_group": "P2_1/m", "property": "relaxed structure and formation energy", "method": {"name": "r²SCAN+rVV10", "program": "dft", "known_error": "On crystals of molecules or chains in our tests, it missed measured formation enthalpies by 0.07 eV per atom and volumes by 3% on average; but in 131 F-rich crystals, r²SCAN+rVV10, mostly without a U, made every volume smaller than the measured one, by 6% on average. Its competing phases and elements may have used any of our builds. Put on one zero, their energies agreed within 0.13 meV per atom in nine of ten, but about one magnetic run in fifty ended in another state."}, "notes": ["A learned potential took the relaxation's first steps, and DFT finished it. No distortion of lower symmetry was looked for, except any that an order of spins or orbitals brings, so the crystal may be unstable against one.", "The hull is built from a list of measured and predicted phases of these elements, in the same method. Most of those were relaxed by a learned potential and then loosely by DFT, which in a few left the potential's cell as it was.", "The gap of a halide in r²SCAN+rVV10 is typically 25 to 35% too narrow, by our tests."], "caution": "Some of these results are doubtful; see the notes after them.", "structure": {"cell": {"a": 5.019, "b": 5.426, "c": 5.9, "beta": 120.97}, "sites": [["Ge", "2e", 0.3322, 0.25, 0.172], ["Br", "2e", 0.2835, 0.25, 0.5688], ["F", "2a", 0, 0, 0]], "relaxed_in": "r²SCAN+rVV10", "before_relaxation": {"source": "a calculated one from the Alexandria database", "space_group": "P2_1/m", "cell": {"a": 5.662, "b": 5.447, "c": 6.029, "beta": 117.43}, "sites": [["Ge", "2e", 0.2937, 0.25, 0.1253], ["Br", "2e", 0.3286, 0.25, 0.7236], ["F", "2a", 0, 0, 0]]}}, "values": {"formation_energy_eV_per_atom": -1.353, "energy_above_hull_meV_per_atom": 40, "cohesive_energy_eV_per_atom": 3.5, "band_gap_eV": 2.74, "gap_is_direct": false, "least_direct_gap_eV": 3.02, "density_g_per_cm3": 4.14, "volume_Å3_per_atom": 22.96, "magnetic_order": "none", "dimensions_of_bonding": 1, "is_polar": false, "nearest_neighbours_Å": {"Ge–F": 1.98, "Ge–Br": 2.48}, "neighbours": {"Ge": "2 F at 1.98 Å (87° apart) and 3 Br (1 at 2.48 and 2 at 3.22 Å) [GeF₂Br trigonal pyramid; 1 more Br at 3.44 Å]", "Br": "3 Ge (1 at 2.48 and 2 at 3.22 Å)", "F": "2 Ge at 1.98 Å (180° apart)"}, "shortest_distances_of_other_pairs_Å": {"Ge–Ge": 3.95}, "lowest_mixture_of_other_formulas": [{"formula": "GeBr2", "space_group": "P2_1/c", "share_of_atoms": 0.5, "formation_energy_eV_per_atom": -0.563, "structure_is_from": "the Materials Project"}, {"formula": "Ge3F8", "space_group": "P2_1/c", "share_of_atoms": 0.458, "formation_energy_eV_per_atom": -2.425, "structure_is_from": "the Materials Project"}, {"formula": "Ge", "share_of_atoms": 0.042}], "energy_above_that_mixture_meV_per_atom": 40}, "notes_on_the_results": {"notes": ["The crystal's relaxation moved far from the starting structure.", "Through its 3 Br and 2 F, Ge shares edges with 2 Ge, and corners with 4 Ge (Ge–F/Br–Ge 115 to 180°).", "The strongest bonds, judged by their lengths, form chains, and the shortest contact between those is Ge–Br at 3.22 Å.", "The formation energy is relative to diamond Ge, solid Br₂ and F₂ molecules.", "Another structure of this formula, one built by analogy with a form of PbBrF, in space group P4/nmm, whose strongest bonds, judged by their lengths, form layers, lies 99 meV per atom above the crystal.", "No moments survive from a start with parallel spins.", "The band gap is indirect, from a point near k = (0, 0.3, 0.5) to the zone-boundary point k = (0, 0, 0.5). The least direct gap lies at a point near k = (0, 0.21, 0.5). Here k is in the reciprocal axes of the conventional cell."]}, "run_times": {"relaxation_and_ground_state": ["The learned potential PET-MAD, first guess at the structure, which DFT may not use (6 atoms): 9 s on 4 vCPUs (Intel Xeon).", "r²SCAN+rVV10 single point (6 atoms, 60 k-points, spin-polarised): 8 s on 4 vCPUs (Intel Xeon).", "r²SCAN+rVV10 relaxation, 2 runs (6 atoms): 17 s (72 k-points, 5 steps) and 31 s (60 k-points, 12 steps) on 4 vCPUs (Intel Xeon).", "r²SCAN+rVV10 relaxation (6 atoms, 280 k-points, 2 steps): 7 s on 16 vCPUs (Intel Xeon).", "r²SCAN+rVV10 single point with band energies, 3 runs (6 atoms, 72 k-points): from 9 s (bands at 15 k-points) to 18 s (bands at 139 k-points) on 4 vCPUs (Intel Xeon), summing to 37 s.", "Together these used 8.7 vCPU-minutes."]}}